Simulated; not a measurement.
{"stack_from_the_bottom_up": "Ir(111) | about 7.5 F atoms per nm² | Ir(111)", "subject": "The electrical resistance and the adhesion of a join that holds foreign atoms, such as an etch, a precursor or the air leaves, as at the floor of a via in a chip's wiring.", "series": ["Conductors on both sides of about 7.5 F atoms per nm² (what changes is the conductor)", "F between two crystals of Ir(111) (what changes is its amount)", "About 7.5 foreign atoms per nm² between two crystals of Ir(111) (what changes is their element)"], "method": {"structure": "Plane-wave PAW r²SCAN in our DFT code, at 0 K, with a smooth cutoff centred on 570 eV and no spin–orbit coupling. The slab has 90 atoms and 58 Å², with vacuum beyond it and a dipole correction. Its crystals share one plane lattice, at which each bulk was relaxed along the normal. Each lead's outer planes keep that bulk's spacing, and the upper ones move as one block. The rest was relaxed with 12 k-points in the plane and 0.2 eV of Gaussian smearing, without spin.", "search": "The learned potentials PET-MAD-XS and PET-MAD proposed forms, in 1,935 relaxations and short anneals. Those varied each crystal's translation and twin, the foreign atoms' places, and the number of each lead's atoms at its face (by whole formula units), which come from or go to its bulk. The first, independent searches ended 0.01, 0.02, 0.05 and 0.06 J/m² over PET-MAD's lowest, and others went on from their forms, so a lower one may well exist. r²SCAN relaxed 13 forms, and the lowest that kept both leads' crystals whole is given, whose start PET-MAD had put 0.01 J/m² over its own. The faces, their orientation and the repeat were chosen, and the foreign atoms were kept at the join and from forming a gas's molecules, so their loss wasn't tried.", "resistance": "Landauer transmission at zero bias between two semi-infinite perfect crystals, from plane-wave PAW DFT in our DFT code, in r²SCAN, PBEsol, LAK (the meta-GGA of Lebeda, Aschebrock and Kümmel) and PBEsol+SOC (with spin–orbit coupling), all on one structure. The junction's potential comes from a slab of 180 atoms, with about 15 Å or more of each crystal, k-points that span 38 Å or more, a Gaussian smearing of 0.1 eV and no search for lower electronic states. Each crystal's potential comes from a bulk run of its own. The plane waves fade out smoothly around 570 eV in r²SCAN, 510 eV in PBEsol, 570 eV in LAK and 510 eV in PBEsol+SOC. The conductance per area, G, is averaged over the electrons' energies at 300 K, with the atoms at rest, and is summed over 100 inequivalent k-points in r²SCAN, on a fixed mesh of 14×14. With G₁ and G₂ the perfect crystals' ballistic conductances, the specific resistance is 1/G − (1/G₁ + 1/G₂)/2, a formula that takes the arriving electrons' directions to be randomised. 1 fΩ m² is 10⁻¹⁵ Ω m².", "adhesion": "The work of separation is the least that was found for a cut at the join, with the foreign atoms free to take any place on either face, so a fast crack may need more. The leads' atoms only relax after each such move, though that can rebuild a face. None comes from or goes to the bulk on parting, so the faces keep any vacancies of the join. The potentials relaxed 694 partings, and r²SCAN their best 6. Those came from two independent searches, whose works differed by 0.04 J/m² (1.6%). They tried other places for the foreign atoms only in cuts that ran among them or within about a plane of the nearest, though then from any depth, and only relaxed the other cuts. Each half keeps the stack's plane lattice, and was shaken and relaxed by r²SCAN, with no other search for reconstructions. The energies are single points with 28 k-points and 0.15 eV of smearing, extrapolated to none, each with a search for lower electronic states, which tries other magnetic orders in r²SCAN only. PBEsol and RPBE use r²SCAN's structures, scaled evenly to their own mean volume of the two leads."}, "checks_and_errors": {"resistance": "This method missed its lab check. On sharp joins of 27 pairs of elemental metals, the main method differed from the resistances measured in cold, mostly sputtered multilayers by a factor of 1.8 on average, with 16 too high, and several off by over threefold. A magnet counted by a quarter of the sum of its two spins' resistances. Without the 4 pairs that mix most in those samples the mean factor was 1.6. Where two pairs' measurements differ by over 75%, it ordered them rightly 83% of the time. Through a layer of h-BN it was many orders of magnitude under the one measurement, whose transferred sheet may not have been in clean contact. We found no usable measurement for a conducting liner, a residue or a compound's join. As a second code, SIESTA with TBtrans repeated 88 of our smaller junctions in PBEsol, on the same structures and by the same formula. Of those, 53 had a liner or residue, and 81 were drawn at random. It gave no result on 2 more. It hadn't finished 2 more. Our DFT code's whole resistance differed from SIESTA's by a median 1.9%, and by at most 17%.", "adhesion": "Works of adhesion missed our lab check, on 12 similar pairs, nearly all with Cu. Clean cells at 0 K differed from the measurements, most of which were made hot, by 99% of their size on average (10 too high).", "our_tests_of_these_stacks": "In 12 stacks, longer leads with refined k-points moved the resistance by under 4%, but by 9% through graphene. In eight, denser k-points moved the work by under 1%. The structure is far less sure. Nearly tied forms have differed twofold in resistance. In ten such joins a repeat of 1.6 to 2 times the area, with nearly the same amount, changed the resistance by a median 11% and by up to 33%. It changed the work by a median 11% and by up to 43%, except that the weakest join's doubled. Those changes include any misses of the searches. In 12 drawn at random, a search of twice the effort from another seed ended over 0.01 J/m² lower twice and higher twice, by up to 0.09 J/m² (about 4% of a typical work). ", "limits": "A join with foreign atoms is in the lowest form that was found with the conductors' faces free to rearrange, and not as a process would leave it. Leads of one conductor are aligned or twinned, so their clean join has no ordinary grain boundary and little or no resistance, whereas two conductors' has its own. The repeat is too small for wide islands. Semilocal functionals can make an oxide or a halide conduct too well."}, "layers_in_r²SCAN": {"lower Ir": {"crystal": "fcc", "surface_cells": 9, "principal_strains_in_the_plane_percent": [0.0, 0.0], "strain_along_the_normal_percent": 0.0}, "F": {"atoms": {"F": 4}, "atoms_per_nm2": 6.9, "range_of_their_heights_A": 0.66}, "upper Ir": {"crystal": "fcc", "surface_cells": 9, "principal_strains_in_the_plane_percent": [0.0, 0.0], "strain_along_the_normal_percent": 0.0, "least_angle_between_its_closest_rows_and_those_of_the_crystal_below_deg": 0, "orientation": "the lower lead's"}, "the_conductor's_atoms_at_the_join_beyond_two_perfect_faces": -4}, "resistance": {"by_method": {"r²SCAN": {"specific_resistance_fOhm_m2": 0.82, "conductance_per_fOhm_m2": 0.7421, "perfect_crystal's_ballistic_conductance_per_fOhm_m2": 1.9, "percent_of_channels_reflected": 60.8, "change_in_the_resistance_on_every_other_k_point_percent": 3.8}, "PBEsol": {"specific_resistance_fOhm_m2": 0.789, "conductance_per_fOhm_m2": 0.7596, "perfect_crystal's_ballistic_conductance_per_fOhm_m2": 1.9, "percent_of_channels_reflected": 59.9, "change_in_the_resistance_on_every_other_k_point_percent": 2.6}, "LAK": {"specific_resistance_fOhm_m2": 0.858, "conductance_per_fOhm_m2": 0.7168, "perfect_crystal's_ballistic_conductance_per_fOhm_m2": 1.86, "percent_of_channels_reflected": 61.5, "change_in_the_resistance_on_every_other_k_point_percent": 3.9}, "PBEsol+SOC": {"specific_resistance_fOhm_m2": 0.856, "conductance_per_fOhm_m2": 0.7103, "perfect_crystal's_ballistic_conductance_per_fOhm_m2": 1.81, "percent_of_channels_reflected": 60.8, "change_in_the_resistance_on_every_other_k_point_percent": 0.2}}, "range_across_methods_as_percent_of_their_mean": 8.3, "what_it_adds_to_a_via_of_10_by_10_nm_in_r²SCAN_ohm": 8.2}, "adhesion": {"the weakest cut": {"work_of_separation_J_m2": {"r²SCAN": 2.55, "PBEsol": 2.58, "RPBE": 1.57}, "F_atoms_on_each_half": {"lower": 4, "upper": 0}, "outer_layers_of_each_relaxed_half_ending_at_its_face": {"lower": "9 Ir / 5 Ir / 4 F", "upper": "9 Ir / 9 Ir"}, "work_functions_of_the_parted_faces_in_r²SCAN_eV": {"lower half": 6.95, "upper half": 5.54}}}, "other_low_forms": [{"r²SCAN_energy_over_the_given_form_J_m2": 0.019, "the_conductor's_atoms_at_the_join_beyond_two_perfect_faces": -3, "r²SCAN_specific_resistance_fOhm_m2": 0.589}, {"r²SCAN_energy_over_the_given_form_J_m2": 0.02, "the_conductor's_atoms_at_the_join_beyond_two_perfect_faces": -3, "r²SCAN_specific_resistance_fOhm_m2": 0.589}], "with_copper_for_comparison": {"Cu(111) | about 7.5 F atoms per nm² | Cu(111)": {"specific_resistance_fOhm_m2": {"r²SCAN": 1.11, "PBEsol": 1.05, "LAK": 1.14}, "work_of_separation_J_m2": {"r²SCAN": 1.47, "PBEsol": 1.47, "RPBE": 0.62}, "notes": ["On parting, 1 Cu of the leads moved by over 1 Å (up to 2.7), and the work includes whatever that rebuilding gains."]}}, "bonds_and_charges_in_r²SCAN": {"F": {"its_atoms": {"F": {"atoms": 4, "mean_bader_charge_e": -0.61}}, "their_neighbours": {"F-F": {"shortest_A": 2.27}, "F-Ir": {"shortest_A": 2.04, "within_2.38_A": {"for_each_atom": 2.0, "mean_A": 2.07}}}, "the_leads'_atoms_within_its_range_of_heights": {"Ir": {"atoms": 5, "mean_bader_charge_e": 0.21}}, "the_leads'_atoms_that_it_touches_beyond_that_range": {"Ir": {"atoms": 4, "mean_bader_charge_e": 0.24}}}, "the leads' deeper relaxed planes": {"lower Ir": {"Ir": {"atoms": 18, "mean_bader_charge_e": 0.01}}, "upper Ir": {"Ir": {"atoms": 16, "mean_bader_charge_e": 0.01}}}, "net_bader_charge_e_per_nm2": {"F": -4.3}}, "notes": ["From the bottom up, the repeat's layers of atoms around the F are 9 Ir / 9 Ir / 5 Ir + 4 F (over 0.7 Å) / 9 Ir / 9 Ir, with 2.2, 2.3, 2.3 and 2.2 Å between their mean heights. The plane there that the fewest bonds between the leads' atoms cross has 49% as many as in the lower crystal, counting a bond as fading from 2.8 to 3.13 Å."], "structure": {"about": "The relaxed slab. Its first 18 atoms and its next 18 are perfect crystal, which the lower and the upper lead continue.", "cell_A": [[8.1564, 0.0, 0.0], [-4.0782, 7.0637, 0.0], [0.0, 0.0, 36.0]], "atoms_A": [["Ir", 2.719, 3.139, 8.72], ["Ir", 1.359, 5.494, 8.72], ["Ir", 4.078, 0.785, 8.72], ["Ir", 5.438, 3.139, 8.72], ["Ir", 4.078, 5.494, 8.72], ["Ir", 6.797, 0.785, 8.72], ["Ir", 0.0, 3.139, 8.72], ["Ir", -1.359, 5.494, 8.72], ["Ir", 1.359, 0.785, 8.72], ["Ir", 1.359, 3.924, 6.5], ["Ir", 0.0, 6.279, 6.5], ["Ir", 2.719, 1.57, 6.5], ["Ir", 4.078, 3.924, 6.5], ["Ir", 2.719, 6.279, 6.5], ["Ir", 5.438, 1.57, 6.5], ["Ir", -1.359, 3.924, 6.5], ["Ir", -2.719, 6.279, 6.5], ["Ir", 0.0, 1.57, 6.5], ["Ir", 2.532, 4.814, 24.309], ["Ir", 5.25, 0.105, 24.309], ["Ir", 3.891, 2.46, 24.309], ["Ir", 5.25, 4.814, 24.309], ["Ir", 7.969, 0.105, 24.309], ["Ir", 6.61, 2.46, 24.309], ["Ir", -0.187, 4.814, 24.309], ["Ir", 2.532, 0.105, 24.309], ["Ir", 1.172, 2.46, 24.309], ["Ir", 3.891, 4.03, 26.528], ["Ir", 2.532, 6.384, 26.528], ["Ir", 5.25, 1.675, 26.528], ["Ir", -1.547, 4.03, 26.528], ["Ir", -2.906, 6.384, 26.528], ["Ir", -0.187, 1.675, 26.528], ["Ir", 1.172, 4.03, 26.528], ["Ir", -0.187, 6.384, 26.528], ["Ir", 2.532, 1.675, 26.528], ["Ir", 6.777, 0.807, 15.399], ["Ir", 5.431, 3.159, 15.367], ["Ir", 4.038, 5.517, 15.468], ["Ir", 1.411, 0.788, 15.261], ["Ir", 0.022, 3.125, 15.401], ["Ir", -1.382, 5.488, 15.366], ["Ir", 4.114, 0.763, 15.279], ["Ir", 2.74, 3.091, 15.261], ["Ir", 1.329, 5.496, 15.399], ["Ir", 5.442, 1.576, 13.144], ["Ir", 4.072, 3.944, 13.154], ["Ir", 2.707, 6.284, 13.168], ["Ir", -0.008, 1.568, 13.153], ["Ir", -1.356, 3.921, 13.124], ["Ir", -2.74, 6.271, 13.154], ["Ir", 2.726, 1.564, 13.13], ["Ir", 1.358, 3.929, 13.153], ["Ir", -0.005, 6.27, 13.142], ["Ir", 4.074, 2.359, 10.913], ["Ir", 2.719, 4.716, 10.907], ["Ir", 5.438, -0.001, 10.914], ["Ir", 6.786, 2.353, 10.934], ["Ir", -2.718, 4.708, 10.93], ["Ir", 8.15, -0.005, 10.906], ["Ir", 1.354, 2.358, 10.942], ["Ir", -0.003, 4.718, 10.934], ["Ir", 2.712, 0.0, 10.914], ["Ir", -0.08, 4.622, 17.509], ["Ir", 5.343, 4.761, 17.624], ["Ir", 2.604, 4.905, 17.744], ["Ir", 7.927, -0.002, 17.744], ["Ir", -1.323, 2.464, 17.51], ["Ir", -0.209, 6.433, 19.99], ["Ir", 2.494, 1.697, 19.977], ["Ir", 1.202, 4.026, 19.855], ["Ir", 2.504, 6.4, 19.85], ["Ir", 5.196, 1.671, 19.99], ["Ir", 3.91, 4.032, 19.885], ["Ir", -2.898, 6.368, 19.886], ["Ir", -0.166, 1.651, 19.854], ["Ir", -1.512, 4.007, 19.783], ["Ir", 1.173, 5.598, 22.106], ["Ir", 3.882, 0.896, 22.128], ["Ir", 2.536, 3.257, 22.119], ["Ir", 3.886, 5.604, 22.136], ["Ir", 6.613, 0.892, 22.107], ["Ir", 5.27, 3.253, 22.103], ["Ir", -1.542, 5.58, 22.104], ["Ir", 1.165, 0.884, 22.119], ["Ir", -0.178, 3.241, 22.088], ["F", 1.594, 0.906, 17.294], ["F", 2.725, 2.873, 17.294], ["F", 5.009, 1.556, 17.95], ["F", -0.203, 6.655, 17.95]]}, "run_times": ["r²SCAN relaxation of a bulk crystal, in our DFT code (1 atoms): 6 s on 8 vCPUs (AMD EPYC).", "r²SCAN relaxation of the bulk crystals on their common plane lattice, in our DFT code (1 atoms): 10 s on 8 vCPUs (AMD EPYC).", "search for the stack's forms with the learned potentials PET-MAD-XS and PET-MAD, 7 runs (90 to 91 atoms): 734 to 2,602 s each on 16 vCPUs (AMD EPYC, Intel Xeon).", "r²SCAN relaxation of the stack, in our DFT code, 13 runs (89 to 98 atoms): 17 to 30 s each on one H200.", "r²SCAN single point of a strained bulk crystal, in our DFT code (1 atoms): 11 s on 8 vCPUs (AMD EPYC).", "r²SCAN single point, in our DFT code, in which at least one calculation stopped for want of memory, 3 runs: 561 to 621 s each on 16 vCPUs (AMD EPYC).", "r²SCAN single point, in our DFT code, 4 runs (54 to 91 atoms): 51 to 62 s each on one H200.", "search for the weakest cut with the learned potentials PET-MAD-XS and PET-MAD, 2 runs (90 atoms): 146 to 203 s each on 16 vCPUs (AMD EPYC, Intel Xeon).", "r²SCAN relaxation of one of the parted halves, in our DFT code, 8 runs (43 to 54 atoms): 9 to 19 s each on one H200.", "r²SCAN relaxation of one of the parted halves, in our DFT code, 3 runs (36 to 37 atoms): 67 to 113 s each on 16 vCPUs (AMD EPYC).", "r²SCAN relaxation of one of the parted halves, in our DFT code (45 atoms): 18 s on one H100.", "PBEsol relaxation of a bulk crystal, in our DFT code (1 atoms): 5 s on 8 vCPUs (AMD EPYC).", "PBEsol single point, in our DFT code (54 atoms): 20 s on one H200.", "RPBE relaxation of a bulk crystal, in our DFT code (1 atoms): 5 s on 8 vCPUs (AMD EPYC).", "RPBE single point, in our DFT code, 2 runs (54 to 90 atoms): 23 to 32 s each on one H200.", "r²SCAN single point, in our DFT code (36 atoms): 825 s on 16 vCPUs (AMD EPYC).", "PBEsol single point, in our DFT code (36 atoms): 257 s on 16 vCPUs (AMD EPYC).", "RPBE single point, in our DFT code (36 atoms): 354 s on 16 vCPUs (AMD EPYC).", "PBEsol single point, in our DFT code (90 atoms): 33 s on one H100.", "r²SCAN transmission in our DFT code (180 atoms): 105 s on one H100.", "PBEsol transmission in our DFT code (180 atoms): 83 s on one H200.", "LAK transmission in our DFT code (180 atoms): 105 s on one H200.", "PBEsol+SOC transmission in our DFT code (180 atoms): 412 s on one H200.", "r²SCAN transmission in our DFT code, 2 runs (181 atoms): 64 to 99 s each on one H200."]}